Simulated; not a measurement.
{"formula": "BaSnGeO5", "space_group": "C2/c", "property": "dielectric response", "method": {"name": "r²SCAN perturbation theory, at 0 K", "program": "dft", "known_error": "In our tests against measurements, in r²SCAN, electronic permittivities of main-group and closed-shell compounds were typically 4% too high (65 crystals), and static ones under 20 were 4% off (85, mostly measured at room temperature)."}, "notes": ["The indices and the reflectance, at normal incidence, hold well below the gap and above the vibrations, and the polarisability is by Clausius and Mossotti's relation. A single permittivity is a mean over directions, and the single index and the reflectance follow from the mean electronic permittivity. The principal indices are listed lowest first, and the birefringence is their spread.", "Tensors have x along a and y in the plane of a and b, and a Born tensor is that of the atom at its site's listed position, with a row for each direction of the field. An element's sites are numbered in the structure's order.", "The listed frequencies are harmonic, at Γ and transverse, with each degenerate set given once. Stability away from Γ wasn't calculated.", "The values leave out spin–orbit coupling.", "The remaining notes are on the crystal's structure and ground state.", "The gap in r²SCAN is typically 20 to 30% too narrow, by our tests."], "values": {"static_permittivity": 11.7, "electronic_permittivity": 3.6, "ionic_permittivity": 8.08, "refractive_index": 1.9, "principal_refractive_indices": [1.867, 1.898, 1.926], "birefringence": 0.059, "reflectance_below_the_gap": 0.096, "electronic_polarisability_Å3_per_formula_unit": 12.8, "static_permittivity_tensor": [[13.8, 0, -0.6], [0, 10.1, 0], [-0.6, 0, 11.2]], "electronic_permittivity_tensor": [[3.5, 0, 0.04], [0, 3.71, 0], [0.04, 0, 3.59]], "born_charges_e": [{"site": "Ba", "mean": 2.69, "tensor": [[2.67, 0, 0.14], [0, 3.01, 0], [0.11, 0, 2.39]]}, {"site": "Sn", "mean": 4.34, "tensor": [[4.23, 0.44, -0.14], [0.44, 4.37, -0.11], [0.36, 0.16, 4.4]]}, {"site": "Ge", "mean": 3.34, "tensor": [[3.13, 0, 0.39], [0, 3.65, 0], [-0.21, 0, 3.26]]}, {"site": "O1", "mean": -2.05, "tensor": [[-1.56, 0, 0.6], [0, -2.04, 0], [0.45, 0, -2.57]]}, {"site": "O2", "mean": -2.09, "tensor": [[-1.95, 0.31, 0.16], [0.35, -2.37, -0.47], [0.22, -0.46, -1.95]]}, {"site": "O3", "mean": -2.07, "tensor": [[-2.29, -0.57, -0.66], [-0.47, -2.12, -0.27], [-0.57, -0.33, -1.79]]}], "infrared_active_frequencies_cm-1": [61, 127, 127, 156, 176, 191, 203, 221, 230, 257, 262, 267, 292, 356, 359, 389, 423, 435, 482, 666, 690, 697, 761, 780], "permittivity_that_each_adds": [1.68, 0.11, 0.05, 0.38, 0.13, 0.48, 1.03, 0.71, 0.17, 0.06, 0.35, 0.59, 0.39, 0.29, 0.32, 0.01, 0.25, 0.25, 0.05, 0.24, 0.23, 0.23, 0.0, 0.06], "other_optical_frequencies_cm-1": [25, 83, 118, 128, 202, 204, 225, 233, 256, 300, 318, 371, 396, 401, 444, 474, 634, 659, 676, 768, 817], "highest_polar_longitudinal_frequency_cm-1": 831}, "structure": {"cell": {"a": 7.101, "b": 9.57, "c": 7.412, "beta": 113.46}, "sites": [["Ba", "4e", 0, 0.3382, 0.25], ["Sn", "4a", 0, 0, 0], ["Ge", "4e", 0, 0.6918, 0.25], ["O", "4e", 0, 0.0688, 0.25], ["O", "8f", 0.096, 0.2026, 0.6099], ["O", "8f", 0.1896, 0.4205, 0.9142]], "relaxed_in": "r²SCAN", "starting_structure": "a calculated one from the Alexandria database"}, "ground_state": {"method": "r²SCAN", "program": "dft", "energy_above_hull_meV_per_atom": 19, "magnetic_order": "none"}, "notes_on_the_results": {"notes": ["Of the 8.08 that the ions add to the mean permittivity, 1.68 comes from the vibration at 61 cm⁻¹ (kinetic energy 59% Ba, 26% Sn and 12% O), 1.03 from that at 203 cm⁻¹ (38% Ge, 36% Sn and 22% O) and 0.71 from that at 221 cm⁻¹ (56% O and 31% Sn). The polar vibrations' mean frequency, weighted by what each adds and taken over inverse squares, is 119 cm⁻¹.", "The lowest optical vibration's kinetic energy is 63% Ba, 23% O and 14% Ge, and the highest one's 94% O.", "The structure's symmetry forbids piezoelectricity."]}, "run_times": {"this_property": ["r²SCAN DFPT Γ-point phonons, permittivity and Born charges with their ground state (16 atoms, 45 k-points, further k-points of its own for the field's response): 58 s on 16 vCPUs (Intel Xeon)."]}}